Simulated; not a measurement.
{"formula": "MnNi", "space_group": "P4/mmm", "property": "relaxed structure and ground state", "method": {"name": "revPBE", "program": "dft", "in_general": "The crystal is relaxed with density functional theory in a plane-wave PAW code, using revPBE, a GGA functional, with spin. DFT starts from a learned potential's guess (PET-MAD or PET-OMat) where that lies near the starting structure, and from the starting structure too where the guess goes far. A few collinear magnetic orders are tried wherever a moment survives, and the relaxation keeps the starting symmetry unless such an order lowers it. All this is at 0 K, for perfectly ordered crystals, without zero-point energy, spin–orbit coupling, a Hubbard U or long-range dispersion forces."}, "values": {"volume_Å3_per_atom": 12.05, "density_g_per_cm3": 7.83, "formation_energy_eV_per_atom": -0.194, "band_gap_eV": 0.0, "magnetic_order": "antiferromagnetic", "net_spin_moment_μB_per_formula_unit": 0.0, "largest_atomic_spin_moment_μB": 3.23}, "structure": {"cell": {"a": 2.589, "c": 3.593}, "sites": [["Mn", "1a", 0, 0, 0], ["Ni", "1d", 0.5, 0.5, 0.5]], "relaxed_in": "revPBE", "starting_structure": "a calculated one from the Open Quantum Materials Database", "before_relaxation": {"space_group": "P4/mmm", "cell": {"a": 2.703, "c": 3.289}, "sites": [["Mn", "1a", 0, 0, 0], ["Ni", "1d", 0.5, 0.5, 0.5]]}}, "notes_on_the_results": {"notes": ["Relaxed MnNi: space group P4/mmm, 2 atoms in the primitive cell, 12.05 Å³ per atom, 7.83 g/cm³", "Neighbours: Mn has 8 Ni at 2.57 Å and 4 Mn at 2.59 Å [cuboctahedron]. Ni has 8 Mn at 2.57 Å and 4 Ni at 2.59 Å [cuboctahedron].", "DFT ends in this structure both from the starting structure and from a learned potential's guess.", "Formation energy: −0.194 eV per atom, from α-Mn (space group I-43m, taken as ferrimagnetic, unlike the real metal) and ferromagnetic fcc Ni (space group Fm-3m).", "Magnetism: antiferromagnetic, with no net moment. Spins are opposed in all of the Mn–Mn pairs at 2.59 Å and in none at 3.59 Å. The spins form alternating (110) layers, 1.8 Å apart. The moments within atomic spheres, whose radii are about 0.4 of each atom's shortest bond and so grow with it, are Mn ±3.23 μB.", "This is the lowest state found from 19 collinear starts. On one structure from earlier in the search, far from the final one, rougher runs with fewer k-points give the states these energies in meV per Mn, by the share of Mn–Mn pairs that are opposed: this order (all at 2.59 Å and half at 3.13 Å), −169; all at 2.59 Å and none at 3.13 Å, −110; all at 2.59 Å and all at 3.13 Å, −88; parallel, 0. With each relaxed and with the full k-points, this state lies 230 meV per Mn below parallel spins. The list leaves out further states, from +64 up.", "Band gap (revPBE): none, so it is a metal. Its electrons could fill whole bands, but these overlap the next by at least 1.70 eV. The density of states at the Fermi level, averaged over about 0.1 eV, is 0.17 per eV per atom."]}, "run_times": {"this_calculation": ["The learned potential PET-OMat, first guess at the structure, which DFT may not use (2 atoms): 12 s on 4 vCPUs (AMD EPYC).", "revPBE single point, 25 runs (spin-polarised): from 3 s (2 atoms, 320 k-points) to 13 s (8 atoms, 512 k-points, light settings) on 4 vCPUs (AMD EPYC), summing to 2.5 min.", "revPBE relaxation, 12 runs (spin-polarised): from 5 s (2 atoms, 1,296 k-points, 4 steps) to 39 s (2 atoms, 7,680 k-points, 6 steps) on 4 vCPUs (AMD EPYC), summing to 2.8 min.", "revPBE relaxation, 3 runs (4 atoms, spin-polarised): from 11 s (4,212 k-points, 4 steps) to 24 s (3,840 k-points, 7 steps) on 16 vCPUs, summing to 50 s.", "revPBE single point (2 atoms, 2,000 k-points, spin-polarised, light settings): 5 s on 4 vCPUs (AMD EPYC).", "revPBE single point with band energies (4 atoms, 4,212 k-points, bands at 382 k-points, spin-polarised): 15 s on 4 vCPUs (AMD EPYC).", "Together these used 37 vCPU-minutes."]}}